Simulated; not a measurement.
{"formula": "Hf6FeZn5", "space_group": "Immm", "property": "relaxed structure and formation energy", "method": {"name": "r²SCAN", "program": "dft", "known_error": "On magnetic metals in our tests, it missed measured formation enthalpies by 0.08 eV per atom and volumes by 2% on average. Its competing phases and elements may have used any of our builds. Put on one zero, their energies agreed within 0.13 meV per atom in nine of ten, but about one magnetic run in fifty ended in another state."}, "notes": ["A learned potential took the relaxation's first steps, and DFT finished it. No distortion of lower symmetry was looked for, except any that an order of spins or orbitals brings, so the crystal may be unstable against one.", "The values with spin–orbit coupling rest on a further run, with no atom moved and the spins started along c. All the others leave it out.", "The hull is built from a list of measured and predicted phases of these elements, in the same method. Most of those were relaxed by a learned potential and then loosely by DFT, which in a few left the potential's cell as it was.", "In our tests the cohesive energies of 22 transition metals missed by 0.4 eV per atom on average, and a compound carries its elements' errors in proportion.", "The states at the Fermi level are averaged over about 0.1 eV.", "A label such as Hf1 counts that element's sites, in the structure's order.", "The formation energy is relative to hcp Hf, ferromagnetic bcc Fe and hcp Zn.", "Our list of phases has no other structure of this formula, so none was compared.", "r²SCAN puts the magnetic metals Cr, Fe and Co too low in energy beside many of their compounds, so one that has been made can seem unstable, most of all where that element is among its competing phases. In our tests, the formation energies of CoSb, Co₂P, Zr₂Co, HfCo₂, FeGe, FeSi and Cr₃Si lay about 0.1 to 0.2 eV per atom above measured ones, but those of Pt's alloys with Cr or Fe (CrPt₃, FePt, FePt₃ and Fe₃Pt) lay about as far below.", "r²SCAN can give a metal moments that are too large, or that the real one lacks, and can choose the wrong order."], "values": {"formation_energy_eV_per_atom": -0.211, "energy_above_hull_meV_per_atom": 31, "cohesive_energy_eV_per_atom": 4.39, "band_gap_eV": 0.0, "states_at_fermi_level_per_eV_per_atom": 0.51, "unenhanced_sommerfeld_coefficient_mJ_per_K2_per_mol_of_atoms": 1.19, "density_g_per_cm3": 11.55, "volume_Å3_per_atom": 17.41, "magnetic_order": "ferrimagnetic", "kind_of_order_is_decided_in_this_method": true, "net_moment_μB_per_formula_unit": 0.3, "formation_energy_with_spin_orbit_eV_per_atom": -0.213, "band_gap_with_spin_orbit_eV": 0.0, "states_at_fermi_level_with_spin_orbit_per_eV_per_atom": 0.5, "dimensions_of_bonding": 3, "is_polar": false, "nearest_neighbours_Å": {"Hf–Fe": 2.77, "Hf–Zn": 2.8}, "neighbours": {"Hf1": "2 Fe at 2.80 Å, 6 Zn (2 at 2.85 and 4 at 2.86 Å) and 6 Hf (1 at 3.16, 4 at 3.23 and 1 at 3.36 Å)", "Hf2": "1 Fe at 2.77 Å, 7 Zn at 2.80 to 2.85 Å and 6 Hf at 3.20 to 3.34 Å", "Fe": "8 Hf (4 at 2.77 and 4 at 2.80 Å) and 6 Zn (2 at 3.26 and 4 at 3.31 Å)", "Zn1": "8 Hf (4 at 2.80 and 4 at 2.86 Å), 2 Fe at 3.26 Å and 4 Zn at 3.27 Å", "Zn2": "8 Hf (4 at 2.81, 2 at 2.84 and 2 at 2.85 Å) and 4 Zn (2 at 3.22 and 2 at 3.26 Å)", "Zn3": "8 Hf (6 at 2.85 and 2 at 2.86 Å) and 6 Zn (2 at 3.22, 2 at 3.26 and 2 at 3.27 Å)"}, "lowest_mixture_of_other_formulas": [{"formula": "Hf6Zn7", "space_group": "R-3m", "share_of_atoms": 0.609, "formation_energy_eV_per_atom": -0.256, "structure_is_from": "OQMD"}, {"formula": "Hf2Zn", "space_group": "I4/mmm", "share_of_atoms": 0.266, "formation_energy_eV_per_atom": -0.202, "structure_is_from": "the Materials Project"}, {"formula": "HfFe2", "space_group": "Fd-3m", "share_of_atoms": 0.125, "formation_energy_eV_per_atom": -0.256, "structure_is_from": "the Materials Project"}], "energy_above_that_mixture_meV_per_atom": 31}, "structure": {"cell": {"a": 4.623, "b": 6.522, "c": 13.861}, "sites": [["Hf", "4g", 0, 0.2426, 0], ["Hf", "8l", 0, 0.2543, 0.3369], ["Fe", "2b", 0, 0.5, 0.5], ["Zn", "2c", 0.5, 0.5, 0], ["Zn", "4i", 0, 0, 0.171], ["Zn", "4j", 0.5, 0, 0.3328]], "relaxed_in": "r²SCAN", "before_relaxation": {"source": "a guess, made by putting other elements into a known structure and scaling its cell", "space_group": "Immm", "cell": {"a": 4.641, "b": 6.579, "c": 13.833}, "sites": [["Hf", "4g", 0, 0.2398, 0], ["Hf", "8l", 0, 0.2573, 0.3392], ["Fe", "2b", 0, 0.5, 0.5], ["Zn", "2c", 0.5, 0.5, 0], ["Zn", "4i", 0, 0, 0.1735], ["Zn", "4j", 0.5, 0, 0.3327]]}}, "run_times": {"relaxation_and_ground_state": ["The learned potential PET-OMat, first guess at the structure, which DFT may not use (12 atoms): 9 s on 4 vCPUs (AMD EPYC).", "r²SCAN single point, 5 runs (12 atoms): from 13 s (48 k-points, spin-polarised) to 54 s (144 k-points, spin-polarised, light settings) on 4 vCPUs, summing to 2.4 min.", "r²SCAN single point, 17 runs (spin-polarised): from 9 s (12 atoms, 240 k-points, light settings) to 3.9 min (48 atoms, 144 k-points) on 16 vCPUs, summing to 14 min.", "r²SCAN relaxation, 2 runs (spin-polarised, 4 steps): 19 s (12 atoms, 192 k-points) and 82 s (24 atoms, 100 k-points) on 16 vCPUs.", "r²SCAN single point with band energies (12 atoms, 576 k-points, bands at 175 k-points, spin-polarised): 43 s on 16 vCPUs (AMD EPYC).", "r²SCAN single point with density of states (12 atoms, 135 k-points, 1,080-point k-mesh for the density of states, spin-polarised): 20 s on 16 vCPUs (AMD EPYC).", "r²SCAN+SOC single point with density of states (12 atoms, 135 k-points, 1,080-point k-mesh for the density of states): 4.0 min on 16 vCPUs (Intel Xeon).", "Together these used 5.8 vCPU-hours."]}}